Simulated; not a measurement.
{"formula": "La4CoNi", "space_group": "P2_1/m", "property": "plasma frequency and Fermi velocity", "method": {"name": "r²SCAN", "program": "The DFT code and BoltzTraP2 26.3.1", "known_error": "In our tests on 28 metals, its plasma frequencies missed the measured ones by 13% in the median and were mostly too high, most of all in the magnets Fe and FeSn, at 1.7 and 2.6 times the measured."}, "notes": ["BoltzTraP2 interpolated the bands from 3440 irreducible k-points. The sums over the Fermi surface are at 300 K, without spin–orbit coupling. The plasma frequency is Drude's, unscreened. All electrons are taken to have one mean free path λ, which isn't calculated. Correlations that make electrons heavier are left out.", "The remaining notes are on the crystal's structure and ground state.", "r²SCAN puts the magnetic metals Cr, Fe and Co too low in energy beside many of their compounds, so one that has been made can seem unstable, most of all where that element is among its competing phases."], "values": {"plasma_frequency_eV": 2.17, "rms_fermi_velocity_1e5_m_per_s": 2.51, "resistivity_times_mean_free_path_1e-16_ohm_m2": 28.4, "lowest_plasma_frequency_eV": 1.36, "highest_plasma_frequency_eV": 2.95, "resistivity_times_mean_free_path_along_best_axis_1e-16_ohm_m2": 16.1, "resistivity_times_mean_free_path_along_worst_axis_1e-16_ohm_m2": 64.7}, "structure": {"cell": {"a": 5.155, "b": 8.647, "c": 7.871, "beta": 94.23}, "sites": [["La", "2e", 0.0171, 0.25, 0.0522], ["La", "2e", 0.9406, 0.25, 0.4879], ["La", "4f", 0.4825, 0.0404, 0.7611], ["Co", "2e", 0.542, 0.25, 0.1217], ["Ni", "2e", 0.4299, 0.25, 0.4264]], "relaxed_in": "r²SCAN", "starting_structure": "a calculated one from the Alexandria database"}, "ground_state": {"method": "r²SCAN", "program": "dft", "energy_above_hull_meV_per_atom": 59, "magnetic_order": "none"}, "notes_on_the_results": {"notes": ["The plasma frequency is 2.95 eV normal to the bc plane, 1.88 along b and 1.36 along c, with a root mean square of 2.17. On their own k-mesh, these sums have 0.83 states per eV and atom at the Fermi level.", "The resistivity times λ is 16.1 × 10⁻¹⁶ Ω m² normal to the bc plane, 35.4 along b and 64.7 along c, with a harmonic mean of 28.4."]}, "run_times": {"this_property": ["r²SCAN single point with band energies, 13 runs (12 atoms, 144 k-points): from 25 s (bands at 70 k-points) to 81 s (bands at 860 k-points) on 16 vCPUs (AMD EPYC), summing to 11 min.", "BoltzTraP2, band interpolation and Boltzmann transport, 4 runs (12 atoms): from 3 s (10 bands, 70 irreducible k-points) to 11 s (10 bands, 1,260 irreducible k-points) on 4 vCPUs (AMD EPYC), summing to 21 s.", "BoltzTraP2, band interpolation and Boltzmann transport (12 atoms, 11 bands, 3,440 irreducible k-points): 35 s on 32 vCPUs (AMD EPYC).", "Together these used 3.2 vCPU-hours."]}}